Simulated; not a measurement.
{"series": "B in conducting borides, oxides and phosphides, between the sites", "what_changes": "the host", "about": "These values are gathered from the members' own records, and the series may have further members that aren't given here. A pair of members is compared in the methods that have both. The methods disagree on it if two put it in opposite orders, each by more than any stated margin, and it's otherwise too close to tell if one is within that margin. Signs are counted likewise. A percentage is null where the mean size is within the margin. Agreement between methods doesn't show that they're right.", "quantities": [{"quantity": "the static solution energy from the guest's element, in eV", "methods_and_checks": ["The guest's element is taken as α-rhombohedral B. Calculated in VASP, in an ideal crystal, at r²SCAN's structures, which began from learned potentials' searches. The other methods are single points. We found no sound measurement for this sort of guest and host, so these values are unchecked."], "members": [{"member": "MoP", "r²SCAN": 2.47, "r²SCAN+rVV10": 2.45, "PBEsol": 2.31, "RPBE": 2.36}, {"member": "RuO₂", "note": "Its own record lists a doubt.", "r²SCAN": -2.07, "r²SCAN+rVV10": -2.01, "PBEsol": -1.54, "RPBE": -1.68}, {"member": "IrO₂", "r²SCAN": -0.57, "r²SCAN+rVV10": -0.53, "PBEsol": 0.03, "RPBE": -0.14}], "agreement": {"margin": 0.03, "all methods": {"on_each_member's_sign": {"agree": 2, "disagree": 0, "too_close_to_tell": 1}, "on_each_pair's_order": {"agree": 3, "disagree": 0}}, "r²SCAN+rVV10 against r²SCAN": {"on_each_member's_sign": {"agree": 3, "disagree": 0}, "on_each_pair's_order": {"agree": 3, "disagree": 0}, "mean_difference": 0.0267, "mean_absolute_difference_as_percent_of_the_mean_size": 2.3, "mean_absolute_difference_in_changes_between_members_as_percent_of_their_mean_size": 1.8}, "PBEsol against r²SCAN": {"on_each_member's_sign": {"agree": 2, "disagree": 0, "too_close_to_tell": 1}, "on_each_pair's_order": {"agree": 3, "disagree": 0}, "mean_difference": 0.323, "mean_absolute_difference_as_percent_of_the_mean_size": 25.2, "mean_absolute_difference_in_changes_between_members_as_percent_of_their_mean_size": 16.7}, "RPBE against r²SCAN": {"on_each_member's_sign": {"agree": 3, "disagree": 0}, "on_each_pair's_order": {"agree": 3, "disagree": 0}, "mean_difference": 0.237, "mean_absolute_difference_as_percent_of_the_mean_size": 18.2, "mean_absolute_difference_in_changes_between_members_as_percent_of_their_mean_size": 11.9}}}, {"quantity": "the static migration barrier in the easiest direction, in eV", "methods_and_checks": ["Calculated in VASP, in an ideal crystal, at r²SCAN's structures, which began from learned potentials' searches. The other methods are single points. A check against measurements of B, C, N or O in compounds had too few cases for a verdict."], "members": [{"member": "MoP", "note": "With vacancies in equilibrium, r²SCAN has at most about 10^-9 of the guests as interstitials at 400 °C.", "r²SCAN": 0.82, "r²SCAN+rVV10": 0.84, "PBEsol": 0.85, "RPBE": 0.74}, {"member": "RuO₂", "note": "Its own record lists a doubt.", "r²SCAN": 1.37, "r²SCAN+rVV10": 1.37, "PBEsol": 1.33, "RPBE": 1.21}, {"member": "IrO₂", "note": "With vacancies in equilibrium, r²SCAN has at most about 10^-7 of the guests as interstitials at 400 °C.", "r²SCAN": 1.55, "r²SCAN+rVV10": 1.56, "PBEsol": 1.47, "RPBE": 1.4}], "agreement": {"margin": 0.03, "all methods": {"on_each_member's_sign": {"agree": 3, "disagree": 0}, "on_each_pair's_order": {"agree": 3, "disagree": 0}}, "r²SCAN+rVV10 against r²SCAN": {"on_each_member's_sign": {"agree": 3, "disagree": 0}, "on_each_pair's_order": {"agree": 3, "disagree": 0}, "mean_difference": 0.01, "mean_absolute_difference_as_percent_of_the_mean_size": 0.8, "mean_absolute_difference_in_changes_between_members_as_percent_of_their_mean_size": 2.7}, "PBEsol against r²SCAN": {"on_each_member's_sign": {"agree": 3, "disagree": 0}, "on_each_pair's_order": {"agree": 3, "disagree": 0}, "mean_difference": -0.03, "mean_absolute_difference_as_percent_of_the_mean_size": 4.0, "mean_absolute_difference_in_changes_between_members_as_percent_of_their_mean_size": 15.1}, "RPBE against r²SCAN": {"on_each_member's_sign": {"agree": 3, "disagree": 0}, "on_each_pair's_order": {"agree": 3, "disagree": 0}, "mean_difference": -0.13, "mean_absolute_difference_as_percent_of_the_mean_size": 10.4, "mean_absolute_difference_in_changes_between_members_as_percent_of_their_mean_size": 11.0}}}, {"quantity": "log₁₀ of a lone interstitial's diffusivity in m²/s, in the fastest direction at 400 °C, by transition-state theory with the guest's own vibrations", "methods_and_checks": ["Calculated in VASP, in an ideal crystal, at r²SCAN's structures, which began from learned potentials' searches. The other methods are single points. A check against measurements of B, C, N or O in compounds had too few cases for a verdict."], "members": [{"member": "MoP", "note": "With vacancies in equilibrium, r²SCAN has at most about 10^-9 of the guests as interstitials at 400 °C.", "r²SCAN": -12.4, "r²SCAN+rVV10": -12.6, "PBEsol": -12.6, "RPBE": -11.8}, {"member": "RuO₂", "note": "Its own record lists a doubt.", "r²SCAN": -16.2, "r²SCAN+rVV10": -16.2, "PBEsol": -15.9, "RPBE": -15.1}, {"member": "IrO₂", "note": "With vacancies in equilibrium, r²SCAN has at most about 10^-7 of the guests as interstitials at 400 °C.", "r²SCAN": -17.7, "r²SCAN+rVV10": -17.7, "PBEsol": -17.1, "RPBE": -16.5}], "agreement": {"margin": 0.3, "all methods": {"on_each_member's_sign": {"agree": 3, "disagree": 0}, "on_each_pair's_order": {"agree": 3, "disagree": 0}}, "r²SCAN+rVV10 against r²SCAN": {"on_each_member's_sign": {"agree": 3, "disagree": 0}, "on_each_pair's_order": {"agree": 3, "disagree": 0}, "mean_difference": -0.0667, "mean_absolute_difference_as_percent_of_the_mean_size": 0.4, "mean_absolute_difference_in_changes_between_members_as_percent_of_their_mean_size": 3.8}, "PBEsol against r²SCAN": {"on_each_member's_sign": {"agree": 3, "disagree": 0}, "on_each_pair's_order": {"agree": 3, "disagree": 0}, "mean_difference": 0.233, "mean_absolute_difference_as_percent_of_the_mean_size": 2.4, "mean_absolute_difference_in_changes_between_members_as_percent_of_their_mean_size": 15.1}, "RPBE against r²SCAN": {"on_each_member's_sign": {"agree": 3, "disagree": 0}, "on_each_pair's_order": {"agree": 3, "disagree": 0}, "mean_difference": 0.967, "mean_absolute_difference_as_percent_of_the_mean_size": 6.3, "mean_absolute_difference_in_changes_between_members_as_percent_of_their_mean_size": 11.3}}}]}